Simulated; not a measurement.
{"formula": "ScCoPt2", "space_group": "P4/mmm", "property": "electric field gradients and quadrupole couplings", "method": {"name": "r²SCAN", "program": "dft", "known_error": "These runs use the DFT code's usual PAW data, as the ground state did."}, "notes": ["The gradients are for atoms at rest. Vzz is the tensor's principal value of largest size. A coupling is the size of eQVzz/h, for the isotope's tabulated quadrupole moment Q (Stone, IAEA, INDC(NDS)-0833, 2021).", "Spin–orbit coupling is left out, which can move the gradients at and beside Pt. In our tests it moved some heavy elements' by next to nothing, and Bi's in Bi₂Se₃ by over half.", "We haven't compared a gradient at Pt with measurement, so the known error doesn't cover it.", "The remaining notes are on the crystal's structure and ground state.", "r²SCAN puts the magnetic metals Cr, Fe and Co too low in energy beside many of their compounds, so one that has been made can seem unstable, most of all where that element is among its competing phases.", "r²SCAN can give a metal moments that are too large, or that the real one lacks, and can choose the wrong order."], "caution": "Some of these results are doubtful; see the notes after them.", "values": {"sites": {"Sc": {"Vzz_1e21_V_per_m2": -1.17, "asymmetry": 0.81, "isotope": "45Sc", "quadrupole_coupling_size_MHz": 6.24, "highest_NQR_line_MHz": 1.24}, "Co": {"Vzz_1e21_V_per_m2": 2.17, "asymmetry": 0.03, "isotope": "59Co", "quadrupole_coupling_size_MHz": 22.1, "highest_NQR_line_MHz": 4.73}, "Pt": {"Vzz_1e21_V_per_m2": 23.5, "asymmetry": 0.65, "Vzz_axis": "along c"}}}, "structure": {"cell": {"a": 3.991, "c": 3.788}, "sites": [["Sc", "1a", 0, 0, 0], ["Co", "1c", 0.5, 0.5, 0], ["Pt", "2e", 0, 0.5, 0.5]], "relaxed_in": "r²SCAN", "starting_structure": "a calculated one from the Alexandria database"}, "ground_state": {"method": "r²SCAN", "program": "dft", "energy_above_hull_meV_per_atom": 62, "magnetic_order": "antiferromagnetic"}, "notes_on_the_results": {"notes": ["By Löwdin's projections in the DFT code, Pt's d orbitals hold 9.04 electrons, and dxy + dx²−y² − (dxz + dyz)/2 − dz² is −0.03, with z along the axis of Vzz. These counts move charge from anions to cations, so they compare only between sites with like neighbours, and to about 0.03 electron. A positive imbalance makes Vzz more positive, but uneven p orbitals, which aren't counted, often outweigh it.", "The gradient at Pt is what is left of large parts that cancel.", "At Sc and Co, a coarser mesh of k-points may change the gradient by up to a quarter, or by 0.04 × 10²¹ V/m² where it is small.", "The gradients are those of the magnetic state, whose order, uneven filling of the orbitals or slight distortion can give a site a gradient or an asymmetry that the structure's symmetry forbids. Where it makes a site's atoms differ, the largest is given. Vzz runs from +10.4 to +23.5 at Pt. An NQR line leaves out the hyperfine field of that order, which would split it.", "Where the asymmetry is near 1, Vzz's sign and axis say little.", "The remaining notes are on the crystal's structure and ground state.", "In its magnetic order, a distortion strains the crystal by up to 2.0%, which is averaged out in the structure that is given."]}, "run_times": {"this_property": ["r²SCAN single point with electric field gradients (8 atoms, 3,150 k-points, spin-polarised): 3.5 min on 16 vCPUs (Intel Xeon).", "r²SCAN single point with electric field gradients on a coarser k-mesh as a check (8 atoms, 1,560 k-points, spin-polarised): 89 s on 16 vCPUs (Intel Xeon).", "r²SCAN single point (8 atoms, 1,728 k-points, spin-polarised): 37 s on 16 vCPUs (AMD EPYC).", "Together these used 89 vCPU-minutes."]}}